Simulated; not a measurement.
{"formula": "KPuTiO5", "space_group": "C2/c", "property": "effective masses", "method": {"name": "r²SCAN without spin–orbit coupling or phonons, as the bare bands' conductivity masses, averaged over each edge's carriers at 300 K", "program": "The DFT code and BoltzTraP2 26.3.1"}, "notes": ["A carrier's mass is the harmonic mean over directions.", "The distance to the next band is the least at one k-point, among the states within 0.1 eV of the edge.", "A density-of-states mass is that of one band with both spins which would hold as many carriers.", "The moments are held in their order, which a real crystal may have lost at 300 K. Another order, even of nearly the same energy, can halve or double a heavy mass.", "Values are capped at 50 mₑ. A heavier mass is only rough, and the interpolation's noise can make it far too light.", "In reality an actinide's 5f bands are much changed by spin–orbit coupling and by correlation, which are left out, so the figures for any edge that is made of them are only a rough guide.", "Coordinates of k are in the reciprocal axes of the conventional cell.", "The remaining notes are on the crystal's structure and ground state.", "A partly filled 5f shell has several states in r²SCAN, and a calculation can end in one that is up to 0.1 eV per atom above the lowest, with another gap and another ranking of the magnetic orders.", "r²SCAN puts the filled 5f levels of plutonium too high and the empty ones too low, so the real gap may be much wider than r²SCAN's, as it was by 1.5 to 2 eV in our tests of three dioxides.", "r²SCAN can choose the wrong magnetic order, or give one to a crystal that really has none."], "caution": "Some of these results are doubtful; see the notes after them.", "structure": {"cell": {"a": 7.384, "b": 9.747, "c": 7.863, "beta": 114.86}, "sites": [["K", "4e", 0, 0.334, 0.25], ["Pu", "4a", 0, 0, 0], ["Ti", "4e", 0, 0.6877, 0.25], ["O", "4e", 0, 0.0674, 0.25], ["O", "8f", 0.0914, 0.2025, 0.6131], ["O", "8f", 0.1949, 0.4263, 0.9021]], "relaxed_in": "r²SCAN", "starting_structure": "a calculated one from the Alexandria database"}, "values": {"electron_mass_mₑ": 32, "electron_masses_by_direction_mₑ": {"along c": 13, "along b": "over 50", "normal to the bc plane": "over 50"}, "electron_density_of_states_mass_mₑ": 11, "effective_density_of_conduction_states_at_300_K_per_cm3": 9.4e+20, "conduction_bottom_at": "Γ", "distance_to_the_next_conduction_band_of_its_spin_eV": 0.0, "distance_to_the_conduction_bottom_of_the_other_spin_eV": 0.5, "hole_mass_mₑ": 3.4, "hole_masses_by_direction_mₑ": {"at 7° from c": 1.7, "at 7° from the normal to the bc plane": 6.7, "along b": 8.4}, "hole_density_of_states_mass_mₑ": 2.4, "effective_density_of_valence_states_at_300_K_per_cm3": 9.1e+19, "valence_top_at": "zone-boundary point k = (0, 1, 0)", "distance_to_the_next_valence_band_of_its_spin_eV": 0.16, "distance_to_the_valence_top_of_the_other_spin_eV": 1.06}, "ground_state": {"method": "r²SCAN", "program": "dft", "energy_above_hull_meV_per_atom": 76, "magnetic_order": "ferromagnetic", "kind_of_order_is_decided_in_this_method": false}, "notes_on_the_results": {"notes": ["Electrons, whose edge lies at Γ: 12.9 mₑ along c, 120 along b and 130 normal to the bc plane, with a harmonic mean of 31.9. Their density-of-states mass, that of one band with both spins which would hold as many carriers as all their valleys do, is 11.2 mₑ. At the edge's own wavevector, the next band of its spin lies 0.04 eV higher. Among the states within 0.1 eV of the edge, that vertical distance falls to zero. The other spin's edge lies about 0.50 eV higher.", "HSE06 puts the valence top at Γ, so the holes' masses may differ from these.", "The gap of these bands, 1.04 eV, is well under HSE06's, 2.51, so their edges may be other states than the real ones, or have other shapes.", "The remaining notes are on the crystal's structure and ground state.", "The ground state's moments on plutonium are the spins alone, without the orbital moments that spin–orbit coupling brings. The real moments on plutonium, and their order, may be quite different, or they may vanish.", "The magnetic order is undecided, since the lowest states are too close to rank with confidence.", "The gap depends on the order: in r²SCAN and on the same k-points, another state, with opposed spins and no net moment, has a gap that is 0.08 eV wider."], "on_the_method": {"known_error": "We have no test on magnets or on bands as narrow as its electrons' and holes', whose masses depend strongly on the functional, and whose real carriers often hop as small polarons."}}, "run_times": {"this_property": ["r²SCAN single point with band energies, 5 runs (16 atoms, 180 k-points, spin-polarised): from 54 s (bands at 185 k-points) to 2.3 min (bands at 320 k-points) on 16 vCPUs, summing to 8.9 min.", "BoltzTraP2, band interpolation and Boltzmann transport (16 atoms, 11 bands, 512 irreducible k-points): 11 s on 4 vCPUs (Intel Xeon).", "Together these used 2.4 vCPU-hours."]}}